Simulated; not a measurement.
{"formula": "Cs2CuFe3F12", "space_group": "P-1", "property": "relaxed structure and formation energy", "method": {"name": "r²SCAN+U (U = 2.5 eV on Fe)", "program": "dft", "known_error": "On oxides and halides with a U in our tests, it missed measured formation enthalpies by 0.03 eV per atom and volumes by 1% on average. Its competing phases and elements may have used any of our builds. Put on one zero, their energies agreed within 0.13 meV per atom in nine of ten, but about one magnetic run in fifty ended in another state."}, "notes": ["A learned potential took the relaxation's first steps, and DFT finished it. No distortion of lower symmetry was looked for, except any that an order of spins or orbitals brings, so the crystal may be unstable against one.", "The hull is built from a list of measured and predicted phases of these elements, in the same method. Most of those were relaxed by a learned potential and then loosely by DFT, which in a few left the potential's cell as it was.", "The energies of the metals with a U, and of O₂, F₂ and Cl₂, each have a shift that is fitted to measured formation enthalpies.", "In our tests on fluorides of Cr and Co, the method favoured the metal's higher valence by about 0.2 eV per metal atom, which bears on the energy above the hull.", "A label such as Fe1 counts that element's sites, in the structure's order.", "The formation energy is relative to bcc Cs, fcc Cu, Fe's fitted energy and F₂'s fitted energy.", "r²SCAN+U can choose the wrong magnetic order, or give one to a crystal that really has none.", "With a U, an order of the d orbitals can distort a crystal far more than it really does."], "caution": "Some of these results are doubtful; see the notes after them.", "values": {"formation_energy_eV_per_atom": -2.646, "energy_above_hull_meV_per_atom": 0, "band_gap_eV": 0.34, "gap_is_direct": false, "least_direct_gap_eV": 0.7, "density_g_per_cm3": 4.21, "volume_Å3_per_atom": 15.87, "magnetic_order": "ferrimagnetic", "kind_of_order_is_decided_in_this_method": false, "net_moment_μB_per_formula_unit": 3.0, "dimensions_of_bonding": 3, "is_polar": false, "nearest_neighbours_Å": {"Cu–F": 1.89, "Fe–F": 1.9, "Cs–F": 3.06}, "neighbours": {"Cs": "17 F at 3.06 to 3.86 Å [1 more F at 3.96 Å]", "Cu": "6 F (2 at 1.89, 2 at 1.97 and 2 at 2.21 Å) [CuF₆ octahedron, uneven bonds, angles 85 to 95°]", "Fe1 and Fe3": "6 F at 1.90 to 1.98 Å [FeF₆ octahedron]", "Fe2": "6 F (2 at 2.00, 2 at 2.08 and 2 at 2.09 Å) [FeF₆ octahedron, angles 85 to 95°]", "F1 and F3": "1 Fe at 1.93 to 2.00 Å, 1 Cu at 1.89 to 1.97 Å (Fe–F–Cu 136 to 140°) and 1 Cs at 3.19 to 3.24 Å", "F2": "2 Fe at 1.96 and 1.98 Å (145° apart) and 1 Cs at 3.41 Å", "F4": "2 Fe at 1.92 and 2.08 Å (133° apart) and 2 Cs at 3.08 and 3.65 Å", "F5": "1 Fe at 1.90 Å, 1 Cu at 2.21 Å (Fe–F–Cu 133°) and 3 Cs (1 at 3.06, 1 at 3.66 and 1 at 3.76 Å)", "F6": "2 Fe at 1.94 and 2.09 Å (135° apart) and 3 Cs (1 at 3.21, 1 at 3.68 and 1 at 3.71 Å)"}, "shortest_distances_of_other_pairs_Å": {"Cu–Fe": 3.6, "Fe–Fe": 3.67}, "lowest_mixture_of_other_formulas": [{"formula": "CsFe2F6", "space_group": "Pnma", "share_of_atoms": 0.5, "formation_energy_eV_per_atom": -2.766, "structure_is_from": "the Materials Project"}, {"formula": "CsCuFeF6", "space_group": "Imma", "share_of_atoms": 0.5, "formation_energy_eV_per_atom": -2.523, "structure_is_from": "the Materials Project"}], "energy_above_that_mixture_meV_per_atom": -1}, "structure": {"cell": {"a": 7.207, "b": 7.318, "c": 7.45, "alpha": 91.33, "beta": 118.03, "gamma": 119.27}, "sites": [["Cs", "2i", 0.2565, 0.3739, 0.6318], ["Cu", "1a", 0, 0, 0], ["Fe", "1c", 0, 0.5, 0], ["Fe", "1d", 0.5, 0, 0], ["Fe", "1f", 0.5, 0, 0.5], ["F", "2i", 0.1261, 0.3155, 0.0738], ["F", "2i", 0.242, 0.6899, 0.3022], ["F", "2i", 0.2441, 0.0706, 0.9327], ["F", "2i", 0.25, 0.6625, 0.9337], ["F", "2i", 0.2764, 0.0869, 0.3456], ["F", "2i", 0.3546, 0.9201, 0.6708]], "relaxed_in": "r²SCAN+U (U = 2.5 eV on Fe)", "before_relaxation": {"source": "a calculated one from the Alexandria database", "space_group": "R-3m", "cell": {"a": 7.519, "c": 18.191}, "sites": [["Cs", "6c", 0, 0, 0.3726], ["Cu", "3a", 0, 0, 0], ["Fe", "9d", 0.5, 0, 0.5], ["F", "18h", 0.1286, 0.8714, 0.1857], ["F", "18h", 0.1364, 0.8636, 0.9376]]}}, "notes_on_the_results": {"notes": ["The crystal's relaxation began in space group R-3m with 18 atoms in the primitive cell, and didn't keep that symmetry.", "Through its 6 F, Cu shares corners with 6 Fe. Through its 6 F, each Fe shares corners with 2 Cu and 4 Fe (Fe–F–Fe 133 to 145°). That count leaves out Cs.", "No other structure of this formula was found to lie lower.", "The magnetic order is undecided, since the runs disagree on how the lowest states rank.", "Occupations of the d shells' natural orbitals, out of 1 for each spin, with U = 2.5 eV on Fe: Fe2, majority 1.00 × 3, 0.99, 0.98 and minority 0.98, 0.10, 0.06, 0.03 × 2; Fe1, majority 0.99 × 5 and minority 0.22, 0.19, 0.09, 0.08, 0.07; Fe3, majority 0.99 × 5 and minority 0.23, 0.18, 0.09, 0.08, 0.07.", "The electrons with a U may settle in several states, and this is the lowest that a search found in this cell. The orbitals with a U have less symmetry than the starting structure, and the atoms were free to follow.", "The band gap runs from the top of the valence bands at the zone-boundary point k = (0, 0.5, 0) in the minority spin to the bottom of the conduction bands at the zone-boundary point k = (−0.5, 0.5, 0.5) in the other. The least direct gap within one spin lies at the zone-boundary point k = (0.5, 0, 0). Here k is in the reciprocal axes of the conventional cell.", "The crystal has moments on Cu, which has no U, and in our tests on such compounds the gap in r²SCAN+U was typically a third of HSE06's."]}, "run_times": {"relaxation_and_ground_state": ["The learned potential PET-OMat, first guess at the structure, which DFT may not use (18 atoms): 10 s on 4 vCPUs (AMD EPYC).", "r²SCAN+U single point, 10 runs (18 atoms): from 16 s (98 k-points, light settings) to 88 s (3×3×3 k-mesh, spin-polarised, light settings) on 4 vCPUs (Intel Xeon), summing to 6.7 min.", "r²SCAN+U single point, 33 runs (spin-polarised): from 12 s (18 atoms, 4×4×4 k-mesh, light settings) to 1.8 min (36 atoms, 36 k-points, light settings) on 16 vCPUs (Intel Xeon), summing to 24 min.", "r²SCAN+U search for the lowest filling of the orbitals, 3 runs (18 atoms, spin-polarised, light settings): from 7.2 min (12 k-points) to 8.8 min (2×2×2 k-mesh) on 4 vCPUs (Intel Xeon), summing to 25 min.", "r²SCAN+U relaxation, 10 runs (spin-polarised): from 16 s (18 atoms, 4×4×4 k-mesh, 5 steps) to 3.5 min (18 atoms, 5×5×5 k-mesh, 10 steps) on 16 vCPUs (Intel Xeon), summing to 14 min.", "r²SCAN+U single point (18 atoms, 98 k-points, spin-polarised, light settings): 2.0 min on 4 vCPUs (Intel Xeon).", "r²SCAN+U single point, 2 runs (spin-polarised, light settings): 3.2 min (18 atoms, 98 k-points) and 9.8 min (36 atoms, 64 k-points) on 16 vCPUs (Intel Xeon).", "r²SCAN+U single point with band energies, 2 runs (18 atoms, 5×5×5 k-mesh, spin-polarised): 32 s (bands at 44 k-points) and 58 s (bands at 262 k-points) on 16 vCPUs (Intel Xeon).", "Together these used 16 vCPU-hours."]}}